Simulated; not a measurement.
{"formula": "MoNi9Sn2", "space_group": "P4/mmm", "property": "Bader charges", "method": {"name": "r²SCAN, with Bader's analysis of the density", "program": "our DFT code", "known_error": "In our tests on over 100 crystals, our DFT code's and VASP's mean charges of an element differed by 0.01 e in the median, and by about 0.3 e at most, in perchlorates, where our DFT code's match a calculation with all the electrons."}, "notes": ["A Bader charge is not an oxidation state: in a salt it's usually smaller, and in an alloy it also counts how the atoms share the space.", "Our own script averages the atoms' charges, and gives any maximum of the density on a bond between two like atoms of a non-metal or metalloid to those atoms.", "Electrons between the atoms, as in an electride, count as an atom's unless the density has a maximum there.", "The values leave out spin–orbit coupling."], "caution": "The crystal's structure or ground state is in some doubt; see the notes after the results.", "values": {"mean_charges_e": {"Mo": 0.77, "Ni": -0.2, "Sn": 0.53}, "mean_basin_volumes_Å3": {"Mo": 12.9, "Ni": 11.6, "Sn": 14.9}}, "structure": {"cell": {"a": 3.66, "c": 10.964}, "sites": [["Mo", "1a", 0, 0, 0], ["Ni", "1c", 0.5, 0.5, 0], ["Ni", "2e", 0, 0.5, 0.5], ["Ni", "2h", 0.5, 0.5, 0.328], ["Ni", "4i", 0, 0.5, 0.1564], ["Sn", "2g", 0, 0, 0.3321]], "relaxed_in": "r²SCAN", "starting_structure": "a calculated one from the Alexandria database"}, "ground_state": {"method": "r²SCAN", "program": "our DFT code", "energy_above_hull_meV_per_atom": 34, "magnetic_order": "ferromagnetic", "kind_of_order_is_decided_in_this_method": false}, "notes_on_the_results": {"notes": ["The remaining notes are on the crystal's structure and ground state.", "The magnetic order is undecided, since the lowest states are too close to rank with confidence. DFT often gives a metal weak moments that the real one lacks, so this one's may not be real."]}, "run_times": {"this_property": ["Our DFT code, r²SCAN single point with Bader charges (12 atoms, 784 k-points, spin-polarised): 63 s on 16 vCPUs (AMD EPYC)."]}}